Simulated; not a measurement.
{"series": "Loss of X from NbX3 as a radical, in the gas", "what_changes": "the ligand X", "about": "These values are gathered from the members' own records, and the series may have further members that aren't given here. A pair of members is compared in the methods that have both. The methods disagree on it if two put it in opposite orders, each by more than any stated margin, and it's otherwise too close to tell if one is within that margin. Signs are counted likewise. A percentage is null where the mean size is within the margin. Agreement between methods doesn't show that they're right.", "quantities": [{"quantity": "the reaction's enthalpy at 298 K, in kJ/mol", "methods_and_checks": ["Single points, in Gaussian bases, on PBE0-D3(BJ) structures, with shared vibrational and spin–orbit terms. CCSD(T) is in a triple-zeta basis, with MP2's correction to quadruple zeta. A member may never have been made. The check that follows covers only the members that are marked as within it. On 30 measured transition metals' bond enthalpies (nearly all to F, Cl or methyl, and none of them to Zr or Hf), ωB97M-V is off by a mean of 18 kJ/mol (4.8%), and passes the marks that were set beforehand."], "members": [{"member": "NbF3 (X = F)", "note": "In ωB97M-V the broken-symmetry singlet (a mixture of spins, with ⟨S²⟩ = 0.54 in ωB97M-V) of NbF3 is only 6 kJ/mol higher, which is too little to be sure of its spin.", "ωB97M-V": 554.7, "PBE0-D3(BJ)": 541.0, "r²SCAN-D4": 556.9, "ωB97M(2)": 547.6, "CCSD(T)": 544.5}, {"member": "NbCl3 (X = Cl)", "ωB97M-V": 420.3, "PBE0-D3(BJ)": 418.0, "r²SCAN-D4": 426.9, "ωB97M(2)": 414.3, "CCSD(T)": 408.9}, {"member": "NbBr3 (X = Br)", "ωB97M-V": 345.9, "PBE0-D3(BJ)": 354.6, "r²SCAN-D4": 363.8, "ωB97M(2)": 353.0, "CCSD(T)": 350.4}, {"member": "NbI3 (X = I)", "ωB97M-V": 269.2, "PBE0-D3(BJ)": 284.0, "r²SCAN-D4": 288.8, "ωB97M(2)": 284.8, "CCSD(T)": 282.9}], "agreement": {"margin": 4.0, "all methods": {"on_each_member's_sign": {"agree": 4, "disagree": 0}, "on_each_pair's_order": {"agree": 6, "disagree": 0}}, "PBE0-D3(BJ) against ωB97M-V": {"on_each_member's_sign": {"agree": 4, "disagree": 0}, "on_each_pair's_order": {"agree": 6, "disagree": 0}, "mean_difference": 1.88, "mean_absolute_difference_as_percent_of_the_mean_size": 2.5, "mean_absolute_difference_in_changes_between_members_as_percent_of_their_mean_size": 10.4}, "r²SCAN-D4 against ωB97M-V": {"on_each_member's_sign": {"agree": 4, "disagree": 0}, "on_each_pair's_order": {"agree": 6, "disagree": 0}, "mean_difference": 11.6, "mean_absolute_difference_as_percent_of_the_mean_size": 2.9, "mean_absolute_difference_in_changes_between_members_as_percent_of_their_mean_size": 6.8}, "ωB97M(2) against ωB97M-V": {"on_each_member's_sign": {"agree": 4, "disagree": 0}, "on_each_pair's_order": {"agree": 6, "disagree": 0}, "mean_difference": 2.4, "mean_absolute_difference_as_percent_of_the_mean_size": 2.3, "mean_absolute_difference_in_changes_between_members_as_percent_of_their_mean_size": 8.7}, "CCSD(T) against ωB97M-V": {"on_each_member's_sign": {"agree": 4, "disagree": 0}, "on_each_pair's_order": {"agree": 6, "disagree": 0}, "mean_difference": -0.85, "mean_absolute_difference_as_percent_of_the_mean_size": 2.5, "mean_absolute_difference_in_changes_between_members_as_percent_of_their_mean_size": 9.7}}}, {"quantity": "the length of the bond that breaks, in Å", "methods_and_checks": ["Relaxed in PBE0-D3(BJ), in the DFT code. On 33 measured gas-phase bond lengths, PBE0-D3(BJ) is off by a mean of 0.009 Å (0.5%), and passes the marks that were set beforehand."], "members": [{"member": "NbF3 (X = F)", "PBE0-D3(BJ)": 1.878}, {"member": "NbCl3 (X = Cl)", "PBE0-D3(BJ)": 2.283}, {"member": "NbBr3 (X = Br)", "PBE0-D3(BJ)": 2.427}, {"member": "NbI3 (X = I)", "PBE0-D3(BJ)": 2.63}]}]}